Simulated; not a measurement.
{"formula": "FeScO2Br2", "space_group": "Pmm2", "property": "relaxed structure and formation energy", "method": {"name": "r²SCAN+U+rVV10 (U = 2.5 eV on Fe)", "program": "dft", "known_error": "On oxides and halides with a U in our tests, it missed measured formation enthalpies by 0.03 eV per atom and volumes by 2% on average. Its competing phases and elements may have used any of our builds. Put on one zero, their energies agreed within 0.13 meV per atom in nine of ten, but about one magnetic run in fifty ended in another state."}, "notes": ["The hull is built from a list of measured and predicted phases of these elements, in the same method. Most of those were relaxed by a learned potential and then loosely by DFT, which in a few left the potential's cell as it was.", "The energies of the metals with a U, and of O₂, F₂ and Cl₂, each have a shift that is fitted to measured formation enthalpies.", "A label such as O1 counts that element's sites, in the structure's order.", "Our list of phases has no other structure of this formula, so none was compared.", "Its gap is called direct or indirect in the zone of the magnetic cell, which is 4 times as large as the crystal's primitive cell and folds its bands.", "In our tests on oxides, the gap in r²SCAN with a U missed measured ones by 0.5 eV on average, and was about as often too wide as too narrow.", "r²SCAN+U+rVV10 can choose the wrong magnetic order, or give one to a crystal that really has none."], "structure": {"cell": {"a": 3.479, "b": 3.874, "c": 8.508}, "sites": [["Fe", "1a", 0, 0, 0], ["Sc", "1d", 0.5, 0.5, 0.2109], ["O", "1b", 0, 0.5, 0.0649], ["O", "1c", 0.5, 0, 0.1376], ["Br", "1b", 0, 0.5, 0.445], ["Br", "1c", 0.5, 0, 0.7823]], "relaxed_in": "r²SCAN+U+rVV10 (U = 2.5 eV on Fe)", "before_relaxation": {"source": "a calculated one from the Open Quantum Materials Database", "space_group": "Pmm2", "cell": {"a": 3.474, "b": 3.936, "c": 8.621}, "sites": [["Fe", "1a", 0, 0, 0], ["Sc", "1d", 0.5, 0.5, 0.2072], ["O", "1b", 0, 0.5, 0.0628], ["O", "1c", 0.5, 0, 0.1378], ["Br", "1b", 0, 0.5, 0.4397], ["Br", "1c", 0.5, 0, 0.7844]]}}, "values": {"formation_energy_eV_per_atom": -2.145, "energy_above_hull_meV_per_atom": 30, "band_gap_eV": 2.11, "gap_is_direct": true, "least_direct_gap_eV": 2.11, "density_g_per_cm3": 4.24, "volume_Å3_per_atom": 19.11, "magnetic_order": "antiferromagnetic", "kind_of_order_is_decided_in_this_method": true, "net_moment_μB_per_formula_unit": 0.0, "dimensions_of_bonding": 2, "is_polar": true, "nearest_neighbours_Å": {"Fe–O": 2.01, "Sc–O": 2.04, "Fe–Br": 2.54, "Sc–Br": 2.64}, "neighbours": {"Fe": "4 O (2 at 2.01 and 2 at 2.10 Å) and 2 Br at 2.54 Å", "Sc": "4 O (2 at 2.04 and 2 at 2.14 Å) and 2 Br at 2.64 Å", "O1": "2 Fe at 2.01 Å and 2 Sc at 2.14 Å", "O2": "2 Sc at 2.04 Å and 2 Fe at 2.10 Å", "Br1": "2 Sc at 2.64 Å (82° apart)", "Br2": "2 Fe at 2.54 Å (86° apart)"}, "shortest_distances_of_other_pairs_Å": {"Fe–Sc": 3.16, "Fe–Fe": 3.48, "Sc–Sc": 3.48}, "lowest_mixture_of_other_formulas": [{"formula": "FeBr3", "space_group": "R-3", "share_of_atoms": 0.444, "formation_energy_eV_per_atom": -0.658, "structure_is_from": "the Materials Project"}, {"formula": "Sc2O3", "space_group": "Ia-3", "share_of_atoms": 0.417, "formation_energy_eV_per_atom": -3.945, "structure_is_from": "the Materials Project"}, {"formula": "Fe2O3", "space_group": "R-3c", "share_of_atoms": 0.139, "formation_energy_eV_per_atom": -1.715, "structure_is_from": "the Materials Project"}], "energy_above_that_mixture_meV_per_atom": 30}, "notes_on_the_results": {"notes": ["DFT reaches this structure both by itself and after a learned potential has taken the relaxation's first steps. No distortion of lower symmetry was looked for, except any that an order of spins or orbitals brings, so the crystal may be unstable against one.", "Through its 4 O and 2 Br, Fe shares edges with 2 Fe and 4 Sc, and corners with 2 Fe (Fe–O–Fe 148°). Through its 4 O and 2 Br, Sc shares edges with 4 Fe and 2 Sc, and corners with 2 Sc (Sc–O–Sc 144°).", "The strongest bonds, judged by their lengths, form layers, and the shortest contact between those is Br–Br at 3.87 Å.", "The formation energy is relative to Fe's fitted energy, hcp Sc (ferromagnetic in r²SCAN+rVV10, unlike the real metal; the moments lower that metal by about 40 meV per Sc atom), O₂'s fitted energy and solid Br₂.", "Occupations of the d shells' natural orbitals, out of 1 for each spin, with U = 2.5 eV on Fe: Fe, majority 1.00 × 4, 0.99 and minority 0.31, 0.27, 0.12, 0.08 × 2."]}, "run_times": {"relaxation_and_ground_state": ["The learned potential PET-OMat, first guess at the structure, which DFT may not use (6 atoms): 12 s on 4 vCPUs (AMD EPYC).", "r²SCAN+U+rVV10 single point, 17 runs: from 8 s (6 atoms, 60 k-points, light settings) to 31 s (24 atoms, 16 k-points, spin-polarised, light settings) on 4 vCPUs (Intel Xeon), summing to 4.7 min.", "r²SCAN+U+rVV10 single point (24 atoms, 3×3×3 k-mesh, spin-polarised, light settings): 21 s on 16 vCPUs (Intel Xeon).", "r²SCAN+U+rVV10 relaxation, 3 runs (6 atoms, spin-polarised): from 20 s (60 k-points, 5 steps) to 38 s (72 k-points, 8 steps) on 4 vCPUs (Intel Xeon), summing to 80 s.", "r²SCAN+U+rVV10 relaxation, 5 runs (spin-polarised): from 11 s (6 atoms, 336 k-points, 2 steps) to 58 s (24 atoms, 96 k-points, 2 steps) on 16 vCPUs (Intel Xeon), summing to 2.5 min.", "r²SCAN+U+rVV10 single point with band energies, 2 runs (24 atoms, 96 k-points, spin-polarised): 67 s (bands at 37 k-points) and 1.8 min (bands at 46 k-points) on 16 vCPUs (Intel Xeon).", "Together these used 1.9 vCPU-hours."]}}